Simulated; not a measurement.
{"formula": "EuCr2As2", "space_group": "I4/mmm", "property": "surface energy and work function", "of": {"face": "(1 0 3)", "termination": "Cr, with As at 0.37 Å beneath it as cut"}, "method": {"name": "r²SCAN on a slab", "program": "dft", "known_error": "In our r²SCAN tests on four faces of Fe and Ni, work functions were 0.25 to 1.0 eV too low, and Fe's mean surface energy matched measurement; other magnets' are untested."}, "notes": ["The slab was started in the crystal's magnetic order, and no other was tried at the face.", "The surface stress is rough: in our test on one face of a metal, it went from 0.8 to 1.9 N/m with the mesh and the thickness.", "The moments are sizes, for each element's outermost atoms, however deep those lie. Each is within a sphere whose radius is about 0.4 of its atom's shortest bond, so a change in that bond at the face changes the value by that alone.", "The cut breaks 17.2 Eu–Cr (3.65 to 3.67 Å), 11.5 Eu–As (3.25 Å), 5.7 Cr–As (2.52 Å) and 5.7 Cr–Cr (2.86 Å) bonds per nm², for the two new faces together.", "The slab is bare and stoichiometric. A learned potential (PET-OMat) chose its cut and starting positions, from which r²SCAN relaxed it. A reconstruction may have been missed, and no other thickness was tried.", "The remaining notes are on the crystal's structure and ground state.", "r²SCAN puts Eu's filled 4f levels too high, which narrows the gap of a compound of divalent Eu or closes it, and its volume can be 5% too small.", "r²SCAN can give a metal moments that are too large, or that the real one lacks, and can choose the wrong order.", "r²SCAN's large moments on Cr made several metals' volumes over 5% too large in our tests."], "caution": "The crystal's structure or ground state is in some doubt; see the notes after the results.", "values": {"surface_energy_J_per_m2": 0.78, "work_function_eV": 3.89, "tensile_surface_stress_averaged_over_directions_N_per_m": 1.1, "outer_atoms_move_out_from_slab_middle_A": {"Cr": -0.14}, "moment_within_spheres_of_topmost_atoms_μB": {"Cr": 3.38, "Eu": 6.81}, "their_moment_within_spheres_in_the_crystal_μB": {"Cr": 3.13, "Eu": 6.81}}, "structure": {"cell": {"a": 4.045, "c": 12.203}, "sites": [["Eu", "2a", 0, 0, 0], ["Cr", "4d", 0, 0.5, 0.25], ["As", "4e", 0, 0, 0.3728]], "relaxed_in": "r²SCAN", "starting_structure": "a calculated one from the Materials Project", "slab": {"atoms": 40, "thickness_A": 11.5, "surface_cell": {"a": 4.05, "b": 17.2, "gamma": 90.0}}}, "ground_state": {"method": "r²SCAN", "program": "dft", "energy_above_hull_meV_per_atom": 0, "magnetic_order": "antiferromagnetic"}, "notes_on_the_results": {"notes": ["The remaining notes are on the crystal's structure and ground state.", "In its magnetic order, a distortion shifts atoms by up to 0.01 Å, which is averaged out in the structure that is given."]}, "run_times": {"this_property": ["The learned potential PET-OMat, first guess at the structure, which DFT may not use (10 atoms): 12 s on 4 vCPUs (AMD EPYC).", "The learned potential PET-OMat, screening and relaxations of candidate slabs, 3 runs (at most 96 atoms): from 49 s (1 face) to 2.4 min (13 faces) on 16 vCPUs (AMD EPYC), summing to 4.4 min.", "r²SCAN relaxation in a fixed cell, 3 runs (spin-polarised, cell with vacuum): from 52 s (30 atoms, 27 k-points, 5 steps) to 2.5 min (40 atoms, 27 k-points, 8 steps) on 16 vCPUs (AMD EPYC), summing to 4.3 min.", "r²SCAN single point, 6 runs (spin-polarised): from 46 s (10 atoms, 1,190 k-points) to 2.4 min (40 atoms, 56 k-points, cell with vacuum) on 16 vCPUs (AMD EPYC), summing to 7.8 min.", "Together these used 4.4 vCPU-hours.", "These runs were for 3 cuts of its faces together."]}}